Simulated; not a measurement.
{"material": "amorphous SiO₂/largely crystalline HfO₂ with an oxide layer of 75% Ca and 25% Zr", "family": "dipole layers between amorphous silica and largely crystalline hafnia", "design": {"dopant": "Ca", "codopant": "Zr", "share": 25}, "added_cations_1e14_per_cm2": {"Ca": 5.44, "Zr": 1.81}, "method": "Learned potentials made this structure. NEP89 quenched the two films, and PET-MAD relaxed them, and then, with every mass set to 25 u, melted the middle of the stack at 5000 K, held it at 3200 K for 4.5 ps, cooled it to 1400 K in 9 ps and then to 100 K, and relaxed it. r²SCAN at 500 eV (PAW, Γ point, dipole correction) then relaxed it for up to 12 steps, towards 0.12 eV/Å. Atoms tagged 0 stayed where the potentials put them, and those tagged 2 moved as one body. The undoped stacks' and crystalline oxides' values were calculated beforehand in the DFT code, with the same PAW files. A threshold shift is the vacuum step of a blank, which is the same stack with a layer of HfO₂, less this stack's.", "check_against_measurements": "This method missed its check: for six elements, differences between mean shifts were 0.32 V off, where 0.25 was allowed and predicting no change gives 0.44. That supports a large change's direction, and not its size. The other quantities are unchecked. No measured shift was compared for Ca. No measured shift was compared for Zr.", "limits": "There is no silicon channel, gate metal or fixed charge, and the layer was put at the interface by hand. The potentials have no explicit long-range electrostatics. PET-MAD's energies favour large dipoles more than r²SCAN's do, so it probably exaggerates differences between layers. The slab's free faces can set its gap. The melt's height is fixed by an assumed volume for each oxide, which the added thickness mostly repeats.", "note": "This is one small glass. Its step scatters from glass to glass by 0.6 to 1.2 V, depending on the layer, so only the mean of many is a prediction. A state's shares are as the DFT code divides it among the atoms, and another division would give other shares.", "zero_of_the_shifts": "The blank only adds HfO₂ to HfO₂, which should shift nothing, yet its vacuum step lies 0.26 ± 0.05 V from that of the stack with no layer, for an unknown cause. So the zero of these shifts is unsure by about that much, and those from the blank were mostly more negative than the measured ones.", "threshold_shift_of_all_cells_V": {"mean": -0.646, "standard_error": 0.07, "cells": 127, "mean_from_the_stack_with_no_layer": -0.382}, "r2SCAN": {"vacuum_step_hafnia_less_silica_eV": -0.422, "slab_gap_eV": 4.384, "highest_filled_state_shares": {"O": 0.96, "Si": 0.0, "Hf": 0.04, "Zr": 0.0, "Ca": 0.0}, "lowest_empty_state_shares": {"O": 0.62, "Si": 0.16, "Hf": 0.02, "Zr": 0.09, "Ca": 0.1}, "threshold_shift_V": -0.125, "largest_force_left_eV_per_angstrom": 0.387, "dopants": {"Ca": {"effective_coordination_number": 4.9, "oxygen_bond_angstrom": 2.355, "share_of_its_oxygens_on_Si": 0.7, "share_of_its_oxygens_on_Hf": 0.48}, "Zr": {"effective_coordination_number": 4.77, "oxygen_bond_angstrom": 2.065, "share_of_its_oxygens_on_Si": 0.64, "share_of_its_oxygens_on_Hf": 0.45}}, "Si_O_Si_bridges": 39, "oxygens_on_one_Si": 18, "O_O_bonds": 0}, "structure_from_the_learned_potentials": {"cell_angstrom": [10.5, 10.5, 29.0], "elements": "O O Si Si O O O O O Si O O O Si Si Si O O Si O Si O O Si O Si O Si O O O O O O O Si Si O Si O Si Si Si O O O Si Si O Si O O O O Si O O Si O O O O O O Si O O O O O Si O Hf O O O O Hf Hf Hf O O O O O Hf O Hf O Hf O O O O Hf Hf O O Hf O O O Hf Hf Hf O O O O Hf O O Hf O O Hf Hf O O O O O O O O Hf O Hf O O O O Hf O O O Hf Hf O Hf O O Hf O O Zr Ca O Ca O O Ca Ca Zr O O Ca Ca O O O O", "tags": "010111000101001111101011001110110110000000100001010000011011101101010011221212221111212121112222121211121222112221121122122111121112122122211212111111111111111111", "positions_angstrom": [[4.548, 9.423, 6.399], [9.929, 3.535, 9.424], [1.286, 8.733, 9.008], [0.633, 2.531, 9.92], [6.849, 5.236, 18.192], [3.96, 0.593, 10.718], [8.358, 1.677, 8.569], [8.595, 7.397, 7.862], [8.01, 4.345, 7.674], [4.4, 6.615, 10.385], [7.079, 8.586, 5.909], [0.044, 1.71, 11.207], [4.397, 6.359, 8.786], [4.321, 5.8, 7.289], [4.797, 0.009, 12.03], [4.712, 5.333, 16.103], [8.352, 8.409, 10.441], [9.601, 6.214, 13.697], [0.092, 2.074, 12.922], [0.946, 1.65, 8.551], [9.21, 7.241, 9.368], [2.76, 8.645, 8.32], [6.079, 1.412, 9.835], [1.088, 2.077, 16.245], [8.089, 6.135, 5.683], [7.242, 4.876, 6.329], [6.094, 9.546, 11.64], [4.508, 1.825, 9.824], [3.562, 9.538, 12.588], [6.336, 0.711, 5.427], [3.436, 7.861, 10.693], [3.619, 5.449, 11.221], [6.229, 2.314, 7.466], [9.551, 8.94, 13.975], [1.093, 0.889, 13.39], [0.662, 1.818, 6.94], [0.393, 9.435, 6.333], [3.767, 2.085, 8.401], [6.037, 2.273, 5.869], [2.039, 2.406, 6.364], [8.977, 3.139, 8.138], [6.831, 1.205, 8.467], [2.471, 8.746, 11.6], [0.237, 0.528, 6.034], [6.647, 10.227, 7.846], [4.456, 2.57, 5.728], [3.451, 2.866, 6.983], [6.976, 8.15, 11.423], [1.895, 8.942, 5.891], [3.223, 3.874, 11.368], [9.952, 2.892, 6.855], [6.951, 3.549, 5.357], [3.434, 4.455, 7.265], [9.718, 8.455, 5.74], [8.378, 7.651, 6.275], [4.477, 3.206, 10.609], [1.855, 3.49, 10.479], [3.227, 8.516, 6.746], [8.19, 7.521, 15.605], [0.384, 3.642, 13.077], [4.354, 4.73, 17.631], [3.613, 6.975, 6.419], [1.167, 0.444, 16.185], [5.918, 7.03, 10.851], [6.135, 9.835, 6.348], [8.884, 5.928, 10.13], [0.512, 7.299, 9.184], [3.167, 3.371, 12.883], [0.296, 9.447, 7.946], [5.799, 5.492, 6.723], [8.748, 7.535, 14.022], [1.49, 9.502, 10.437], [1.461, 0.098, 22.113], [5.296, 8.852, 21.634], [9.31, 6.032, 18.061], [0.092, 0.101, 23.586], [0.841, 7.153, 19.976], [9.298, 1.847, 23.214], [1.46, 7.098, 22.112], [9.298, 8.846, 23.216], [3.691, 8.761, 16.662], [7.581, 3.321, 16.171], [6.449, 10.499, 19.997], [9.214, 0.16, 19.768], [5.341, 7.101, 23.592], [7.646, 6.98, 17.499], [8.152, 0.097, 23.642], [5.265, 5.325, 19.48], [2.573, 1.848, 21.83], [0.079, 5.336, 19.401], [3.976, 3.645, 19.868], [4.948, 3.984, 15.189], [0.093, 7.1, 23.587], [8.152, 3.598, 23.64], [4.045, 8.846, 23.217], [6.709, 7.098, 22.118], [7.812, 0.005, 16.17], [0.045, 5.353, 21.629], [2.956, 10.488, 17.411], [7.821, 1.848, 21.83], [5.836, 6.518, 16.202], [9.268, 3.638, 19.452], [7.662, 3.361, 18.207], [1.46, 3.598, 22.113], [5.181, 8.628, 19.516], [8.152, 7.097, 23.643], [5.341, 0.1, 23.591], [7.821, 5.349, 21.829], [3.654, 1.877, 18.019], [5.04, 1.725, 19.525], [7.823, 8.847, 21.83], [5.341, 3.6, 23.592], [4.045, 5.347, 23.218], [4.023, 7.037, 19.063], [1.282, 3.609, 19.971], [4.045, 1.846, 23.219], [7.763, 10.487, 18.323], [6.491, 7.055, 20.004], [0.046, 8.852, 21.63], [5.295, 5.352, 21.635], [3.782, 0.62, 15.572], [0.092, 3.599, 23.585], [2.9, 3.598, 23.64], [9.007, 1.656, 17.786], [2.343, 2.997, 15.758], [10.362, 1.858, 19.492], [6.456, 3.479, 19.959], [6.71, 0.097, 22.119], [4.036, 10.262, 19.165], [9.01, 8.698, 18.2], [3.282, 6.03, 15.72], [2.9, 0.097, 23.641], [2.403, 7.205, 17.194], [0.045, 1.852, 21.628], [2.574, 8.848, 21.826], [1.22, 0.239, 19.972], [9.297, 5.348, 23.215], [6.709, 3.598, 22.118], [5.294, 1.853, 21.634], [2.695, 3.629, 18.357], [10.299, 2.782, 15.639], [2.9, 7.097, 23.64], [0.113, 9.054, 19.519], [2.573, 5.348, 21.828], [1.099, 2.301, 17.878], [3.979, 2.394, 14.485], [10.029, 5.189, 11.747], [6.437, 8.768, 17.883], [5.788, 8.935, 15.717], [1.468, 8.998, 17.996], [1.382, 8.253, 12.626], [10.14, 9.865, 12.077], [0.856, 5.175, 14.911], [8.518, 1.806, 15.491], [9.094, 1.642, 13.483], [1.076, 7.458, 15.815], [2.071, 9.601, 14.414], [10.023, 9.05, 16.192], [7.486, 7.707, 12.918], [5.078, 1.119, 13.152], [1.57, 5.354, 17.955], [6.454, 1.685, 18.122]]}, "structure_after_r2SCAN": {"cell_angstrom": [10.5, 10.5, 29.0], "elements": "O O Si Si O O O O O Si O O O Si Si Si O O Si O Si O O Si O Si O Si O O O O O O O Si Si O Si O Si Si Si O O O Si Si O Si O O O O Si O O Si O O O O O O Si O O O O O Si O Hf O O O O Hf Hf Hf O O O O O Hf O Hf O Hf O O O O Hf Hf O O Hf O O O Hf Hf Hf O O O O Hf O O Hf O O Hf Hf O O O O O O O O Hf O Hf O O O O Hf O O O Hf Hf O Hf O O Hf O O Zr Ca O Ca O O Ca Ca Zr O O Ca Ca O O O O", "tags": "010111000101001111101011001110110110000000100001010000011011101101010011221212221111212121112222121211121222112221121122122111121112122122211212111111111111111111", "positions_angstrom": [[4.548, 9.423, 6.399], [9.858, 3.458, 9.487], [1.286, 8.733, 9.008], [0.646, 2.515, 9.912], [6.579, 4.929, 17.808], [3.938, 0.471, 10.564], [8.358, 1.677, 8.569], [8.595, 7.397, 7.862], [8.01, 4.345, 7.674], [4.366, 6.6, 10.359], [7.079, 8.586, 5.909], [0.242, 1.516, 11.13], [4.397, 6.359, 8.786], [4.321, 5.8, 7.289], [4.751, -0.06, 11.903], [4.48, 5.091, 15.749], [8.352, 8.354, 10.429], [9.318, 5.99, 13.414], [0.164, 1.97, 12.802], [0.946, 1.65, 8.551], [9.255, 7.183, 9.364], [2.76, 8.645, 8.32], [6.075, 1.456, 9.832], [0.874, 1.845, 15.933], [8.089, 6.135, 5.683], [7.242, 4.876, 6.329], [6.073, 9.526, 11.512], [4.478, 1.8, 9.825], [3.554, 9.465, 12.509], [6.336, 0.711, 5.427], [3.375, 7.816, 10.646], [3.645, 5.422, 11.178], [6.229, 2.314, 7.466], [9.402, 8.713, 13.746], [1.457, 1.187, 13.461], [0.662, 1.818, 6.94], [0.393, 9.435, 6.333], [3.767, 2.085, 8.401], [6.037, 2.273, 5.869], [2.039, 2.406, 6.364], [8.977, 3.139, 8.138], [6.831, 1.205, 8.467], [2.423, 8.705, 11.553], [0.237, 0.528, 6.034], [6.647, 10.227, 7.846], [4.456, 2.57, 5.728], [3.451, 2.866, 6.983], [6.923, 8.118, 11.328], [1.895, 8.942, 5.891], [3.125, 3.891, 11.323], [9.952, 2.892, 6.855], [6.951, 3.549, 5.357], [3.434, 4.455, 7.265], [9.718, 8.455, 5.74], [8.378, 7.651, 6.275], [4.413, 3.1, 10.734], [1.88, 3.494, 10.318], [3.227, 8.516, 6.746], [8.002, 7.301, 15.386], [0.059, 3.57, 12.738], [4.068, 4.53, 17.273], [3.613, 6.975, 6.419], [0.93, 0.196, 15.958], [5.898, 6.996, 10.738], [6.135, 9.835, 6.348], [8.934, 5.869, 10.124], [0.512, 7.299, 9.184], [2.845, 3.54, 12.843], [0.296, 9.447, 7.946], [5.799, 5.492, 6.723], [8.567, 7.335, 13.832], [1.472, 9.505, 10.42], [1.213, -0.182, 21.758], [5.048, 8.572, 21.279], [9.044, 5.768, 17.79], [-0.155, -0.178, 23.231], [0.591, 6.879, 19.651], [9.05, 1.568, 22.858], [1.212, 6.818, 21.757], [9.05, 8.567, 22.861], [3.424, 8.543, 16.3], [7.383, 2.996, 15.775], [6.22, 10.232, 19.647], [8.971, -0.096, 19.419], [5.093, 6.821, 23.237], [7.394, 6.712, 17.248], [7.905, -0.182, 23.287], [5.009, 5.046, 19.113], [2.325, 1.568, 21.475], [-0.156, 5.062, 19.074], [3.742, 3.407, 19.498], [4.724, 3.712, 14.904], [-0.154, 6.821, 23.232], [7.905, 3.319, 23.285], [3.798, 8.567, 22.862], [6.462, 6.818, 21.763], [7.584, -0.3, 15.826], [-0.202, 5.074, 21.274], [2.695, 10.212, 17.209], [7.573, 1.569, 21.475], [5.611, 6.268, 15.85], [9.013, 3.354, 19.085], [7.421, 3.085, 17.827], [1.213, 3.318, 21.758], [4.961, 8.357, 19.18], [7.904, 6.818, 23.288], [5.094, -0.18, 23.236], [7.574, 5.069, 21.474], [3.37, 1.59, 17.768], [4.81, 1.489, 19.188], [7.576, 8.568, 21.475], [5.094, 3.32, 23.237], [3.797, 5.068, 22.863], [3.798, 6.788, 18.713], [1.037, 3.336, 19.631], [3.798, 1.567, 22.864], [7.514, 10.214, 17.983], [6.289, 6.775, 19.618], [-0.202, 8.573, 21.275], [5.047, 5.073, 21.28], [3.563, 0.439, 15.371], [-0.155, 3.32, 23.23], [2.652, 3.319, 23.285], [8.764, 1.368, 17.406], [2.144, 2.853, 15.662], [10.11, 1.595, 19.149], [6.219, 3.194, 19.595], [6.462, -0.183, 21.764], [3.802, 9.972, 18.89], [8.757, 8.419, 17.915], [3.075, 5.816, 15.314], [2.653, -0.182, 23.286], [2.189, 6.926, 16.859], [-0.202, 1.573, 21.273], [2.326, 8.569, 21.471], [0.99, -0.036, 19.586], [9.049, 5.068, 22.86], [6.461, 3.319, 21.763], [5.046, 1.574, 21.279], [2.429, 3.377, 17.983], [10.105, 2.501, 15.255], [2.652, 6.818, 23.285], [-0.139, 8.773, 19.197], [2.325, 5.069, 21.473], [0.801, 2.076, 17.561], [3.614, 2.176, 14.263], [8.867, 4.593, 11.798], [6.19, 8.521, 17.541], [5.611, 8.608, 15.367], [1.229, 8.671, 17.682], [1.327, 8.226, 12.569], [9.957, 9.735, 11.921], [0.937, 5.189, 14.221], [8.358, 1.472, 15.191], [9.236, 1.193, 13.187], [0.865, 7.191, 15.487], [2.054, 9.466, 14.322], [9.856, 8.77, 15.953], [7.246, 7.596, 12.833], [4.972, 1.101, 12.972], [1.345, 5.135, 17.664], [6.201, 1.417, 17.756]]}, "run_times": ["melt and quench of 2 cells with the learned potential PET-MAD, 64 runs (162 atoms): 1,955 to 5,903 s each on 4 vCPUs (AMD EPYC, Intel Xeon).", "r²SCAN relaxation, 127 runs (162 atoms): 81 to 926 s each on 16 vCPUs (AMD EPYC, Intel Xeon).", "HSE06 single point, 4 runs (162 atoms): 489 to 983 s each on 16 vCPUs (AMD EPYC, Intel Xeon)."]}